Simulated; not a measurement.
{"fragment": "H", "formula": "H", "covered_by": "Cl*, 10 in the cell, or 6.3 a nm²", "face": "MnP-type RhSi(011)", "about": "Part of a network of reactions for the thermal atomic layer deposition of RhSi on itself. The slab was cut from the crystal at rev-vdW-DF2's lattice (a = 5.570, b = 3.107, c = 6.393 Å), and is 7.0 Å thick, with its lowest 50% of atoms held and Si outermost. In rev-vdW-DF2 it had the lowest surface energy of 38 endings of 9 low-index faces that aren't polar, each in its smallest cell, at chemical potentials midway between those of the film's equilibria with its two neighbouring solids. In rev-vdW-DF2's tests of this slab with Cl, CO and an adatom, a finer k-mesh than the energies' moved an energy of adsorption by up to 0.02 eV (1.2%), and more held layers by 0.05 eV (3.8%), where the percentages are of those energies' mean size. The film is taken to be this form of the crystal, though it may grow in another, or be amorphous.", "method": "Plane-wave PAW DFT in our DFT code. rev-vdW-DF2 made the structures and vibrations, from starts that learned potentials proposed, and r²SCAN+rVV10, optB88-vdW and RPBE are single points on those structures. optB88-vdW is close kin to rev-vdW-DF2, so their agreement shows little. RPBE has no dispersion, so it binds large fragments too weakly, to the slab and to each other. A star marks what is adsorbed. Energies are electronic, with no zero-point energy unless they say so. PET-MAD ran with D3 dispersion. The slab is Rh48Si48, with its lowest 48 atoms held, in a cell of 1.58 nm² by 22.5 Å, with a dipole correction. Its k-mesh is 2×2 shifted for structures and 2×2 shifted for energies, which are extrapolated from a Gaussian smearing of 0.2 eV. Each energy had a search for lower electronic states. rev-vdW-DF2's also tested for a magnet, and the other methods have spin only where it found one. In a bond or a structure the slab's atoms are marked (s) and the layer's (l), and z is from the slab's highest atom under the layer alone. Atoms count as bonded within 1.22 times the sum of their covalent radii plus 0.1 Å, and hollows of different stacking aren't told apart. Wavenumbers are with the slab held still, so by the reduced mass the stretch of a bond to one of its atoms is too low, by up to about half where that atom is much the lighter. The layer is held still too, so the stretch of a heavy atom's bond to one of its light atoms can be several times too low. The layer's copies are spectators, and whatever the equation names is added to them. Every structure has that same count, which stay whole on the slab but are arranged anew, and its energy is taken against the layer alone, as its own search arranged it, which needn't be the lowest way. What is added can squeeze the spectators into the rest of a small cell, which can cost more than on a wide face at this coverage. Only a metal atom that is added, bare or in a complex, may bond to spectators, and not if one of its ligands is their like. Any other bond to one counts as another species, and so as another step. Whether such a layer would form, or last at a process's temperature, isn't tested here.", "the_layer_alone_in_rev-vdW-DF2": {"copies_by_their_bonds": {"Cl to 1 Si": 8, "Cl to 2 Rh": 2}}, "known_errors": ["Against 9 binding energies of H, O and small molecules on Ru, Rh and Ir, derived from measurements, the mean absolute error was 0.33 eV (29% of the mean size) in rev-vdW-DF2, 0.49 (43%) in r²SCAN+rVV10, 0.33 (29%) in optB88-vdW and 0.29 (25%) in RPBE. In rev-vdW-DF2, all of them were too strong. RPBE's error is mostly that of NH₃ and two alkanes, which it binds too weakly or not at all. In rev-vdW-DF2, 7 differences between them of over 0.2 eV (0.61 on average) were 25% off, and 100% had the right sign. So rev-vdW-DF2 missed our pass mark (0.2 eV and 25%, with differences under 50% off and 85% right in sign). Trends between faces are barely tested. No measured case had a halogen, a precursor or a large ligand, or was on Mo or a compound.", "That check is of clean faces. Among spectators only two values were checked, water's binding among O on Ru and CO's barrier to burning among O on Rh (with 0.44 of a layer, against the measured 0.5), and the mean absolute error was 0.18 eV (20% of the mean size) in rev-vdW-DF2, 0.33 (37%) in r²SCAN+rVV10, 0.18 (21%) in optB88-vdW and 0.27 (30%) in RPBE. These are too few for a pass.", "A lower arrangement may exist. A fragment that is no step's reactant has seldom had such a start.", "Of 161 random states and tops on covered faces, a search twice as long from another seed found one lower by over 0.1 eV for 29 (18%), by 1.12 eV at most, and only a higher one for 25. It found one for 1 of the 2 that had none.", "In 14 random cases with no spin in the narrower cells, VASP's r²SCAN+rVV10 gave the saddles' heights over their two ends within 0.008 eV of this program's on average (1.0% of their mean size), and 0.04 eV at worst."], "search": "The learned potential PET-MAD relaxed 64 starts, and then 32 changes to the lowest. Some were set aside, as it bonded to a spectator (5 starts). Another learned potential relaxed the lowest again. DFT relaxed 5 of the proposed structures.", "reaction": "0.5 H2(g) → H*", "its_energy_eV": {"covered": {"rev-vdW-DF2": -0.39, "r²SCAN+rVV10": -0.52, "optB88-vdW": -0.31, "RPBE": -0.19, "range": "0.33 eV, 94% of their mean size (0.21 eV without RPBE)", "signs": "agree"}, "clean": {"rev-vdW-DF2": -0.29, "r²SCAN+rVV10": -0.37, "optB88-vdW": -0.31, "RPBE": -0.22}}, "rise_from_the_clean_face_eV": {"rev-vdW-DF2": -0.1, "r²SCAN+rVV10": -0.14, "optB88-vdW": 0.0, "RPBE": 0.04, "range": "0.18 eV, of values near zero (0.14 eV without RPBE)", "signs": "differ, but only by RPBE's"}, "in_rev-vdW-DF2": {"bonded": "H to 1 Rh", "bonded_on_the_clean_face": "H to 1 Si", "bonds_to_the_slab_Å": {"H1–Rh(s)": [1.59]}, "bader_charge_e": -0.04, "work_function_eV": {"the_layer_alone": 6.02, "with_it": 6.01}, "wavenumbers_cm-1": "362 481 1955", "to_the_nearest_spectators_Å": ["H1–Cl(l) 2.95", "H1–Cl(l) 3.37", "H1–Cl(l) 3.38"], "structure_Å": "H1 0.00 0.00 0.45; Rh(s) -0.44 0.25 -1.05; Cl(l) -2.26 -1.06 2.02; Cl(l) 2.56 2.10 1.10; Cl(l) -1.46 2.64 1.98"}, "run_times": ["a search for a fragment's layers with the learned potential PET-MAD (116 atoms): 2,883 s on 16 vCPUs (AMD EPYC).", "anneals by molecular dynamics, and relaxations with a learned potential, and not DFT (106 atoms): 41 s on one shared H100.", "relaxations with a learned potential, and not DFT, 2 runs (106 to 107 atoms): 2 s each on one shared H100.", "rev-vdW-DF2 relaxation of a slab in our DFT code, 9 runs (106 to 107 atoms): 49 to 190 s each on 16 vCPUs (AMD EPYC).", "rev-vdW-DF2 single point on a slab in our DFT code, with a search for lower electronic states, 4 runs (106 to 107 atoms): 38 to 478 s each on 16 vCPUs (AMD EPYC, Intel Xeon).", "a search for a fragment's poses with the learned potential PET-MAD (97 atoms): 116 s on 16 vCPUs (AMD EPYC).", "a search for a fragment's poses among spectators with the learned potential PET-MAD (107 atoms): 298 s on 16 vCPUs (Intel Xeon).", "r²SCAN+rVV10 single point on a slab in our DFT code, with a search for lower electronic states, 2 runs (106 to 107 atoms): 125 to 138 s each on 16 vCPUs (AMD EPYC).", "optB88-vdW single point on a slab in our DFT code, with a search for lower electronic states, 2 runs (106 to 107 atoms): 56 to 81 s each on 16 vCPUs (AMD EPYC, Intel Xeon).", "RPBE single point on a slab in our DFT code, with a search for lower electronic states, 2 runs (106 to 107 atoms): 31 to 36 s each on 16 vCPUs (AMD EPYC, Intel Xeon).", "rev-vdW-DF2 force constants of an adsorbate by finite differences in our DFT code (107 atoms): 94 s on 16 vCPUs (AMD EPYC)."]}